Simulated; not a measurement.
{"formula": "CaZn2IrO6", "space_group": "C2/c", "property": "Bader charges", "method": {"name": "r²SCAN, with Bader's analysis of the density", "program": "our DFT code", "known_error": "In our tests on over 100 crystals, our DFT code's and VASP's mean charges of an element differed by 0.01 e in the median, and by about 0.3 e at most, in perchlorates, where our DFT code's match a calculation with all the electrons."}, "notes": ["Sites are numbered by element in the order of the structure's list, and are given only where an element's atoms differ by 0.05 e or more.", "A Bader charge is not an oxidation state: in a salt it's usually smaller, and in an alloy it also counts how the atoms share the space.", "Our own script averages the atoms' charges, and gives any maximum of the density on a bond between two like atoms of a non-metal or metalloid to those atoms.", "The values leave out spin–orbit coupling.", "The remaining notes are on the crystal's structure and ground state.", "The magnetic orders were compared without spin–orbit coupling, which is strong on Ir, and can change which is lowest.", "r²SCAN can choose the wrong magnetic order, or give one to a crystal that really has none."], "caution": "The crystal's structure or ground state is in some doubt; see the notes after the results.", "values": {"mean_charges_e": {"Ca": 1.59, "Zn": 1.36, "Ir": 2.29, "O": -1.1}, "charges_of_unlike_sites_e": {"O1": -1.04, "O2": -1.18, "O3": -1.07}, "mean_basin_volumes_Å3": {"Ca": 11.5, "Zn": 10.6, "Ir": 10.7, "O": 13.2}}, "structure": {"cell": {"a": 9.416, "b": 9.428, "c": 5.55, "beta": 96.28}, "sites": [["Ca", "4e", 0, 0.0906, 0.25], ["Zn", "8f", 0.1778, 0.4075, 0.3015], ["Ir", "4e", 0, 0.7277, 0.25], ["O", "8f", 0.1039, 0.2707, 0.0624], ["O", "8f", 0.1164, 0.1156, 0.6375], ["O", "8f", 0.1275, 0.4122, 0.6369]], "relaxed_in": "r²SCAN", "starting_structure": "a calculated one from the Alexandria database"}, "ground_state": {"method": "r²SCAN", "program": "our DFT code", "energy_above_hull_meV_per_atom": 56, "magnetic_order": "antiferromagnetic"}, "notes_on_the_results": {"notes": ["The remaining notes are on the crystal's structure and ground state.", "Without a U, the gap in r²SCAN of a compound with moments on an open d shell can be several times too narrow."]}, "run_times": {"this_property": ["Our DFT code, r²SCAN single point with Bader charges (20 atoms, 160 k-points, spin-polarised): 63 s on 16 vCPUs (AMD EPYC)."]}}